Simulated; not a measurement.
{"formula": "SmErS2Br2", "space_group": "Pmm2", "property": "relaxed structure and formation energy", "method": {"name": "r²SCAN+rVV10", "program": "our DFT code", "known_error": "On layered crystals in our tests, it missed measured formation enthalpies by 0.08 eV per atom and volumes by 1.9% on average. Its competing phases and elements may have used any of our builds. Put on one zero, their energies agreed within 0.13 meV per atom in nine of ten, but about one magnetic run in fifty ended in another state."}, "notes": ["A learned potential took the relaxation's first steps, and DFT finished it. No distortion of lower symmetry was looked for, except any that an order of spins or orbitals brings, so the crystal may be unstable against one.", "The hull is built from a list of measured and predicted phases of these elements, in the same method. Most of those were relaxed by a learned potential and then loosely by DFT, which in a few left the potential's cell as it was.", "A label such as S1 counts that element's sites, in the structure's order.", "Our list of phases has no other structure of this formula, so none was compared.", "Sm and Er are calculated as trivalent, with their 4f electrons held in the core, so those moments and levels are left out. Their PAW files are pslibrary's, regenerated with an added f projector that was set by agreement with VASP.", "Holding 4f in the core leaves false steps in formation energy from one lanthanide to the next. The energy above the hull mostly cancels these steps. A frozen 4f shell overstates the lanthanides' contraction. In our r²SCAN tests against measured cells, insulators' volumes were typically 2% too large with Pr or Nd and 1 to 2% too small with Dy to Tm, against 0.5% too large with Y, La or Lu. Sm's empty 4f level may really lie below the conduction band, and narrow the gap.", "The gap in r²SCAN+rVV10 is usually too narrow, unless a real 4f level lies inside it."], "caution": "Some of these results are doubtful; see the notes after them.", "values": {"formation_energy_eV_per_atom": -2.282, "energy_above_hull_meV_per_atom": 37, "band_gap_eV": 3.08, "gap_is_direct": true, "least_direct_gap_eV": 3.08, "density_g_per_cm3": 5.1, "volume_Å3_per_atom": 29.37, "magnetic_order_without_4f_moments": "none", "dimensions_of_bonding": 2, "is_polar": true, "nearest_neighbours_Å": {"Er–S": 2.71, "Sm–S": 2.74, "Er–Br": 2.79, "Sm–Br": 2.86}, "neighbours": {"Sm": "4 S (2 at 2.74 and 2 at 2.80 Å) and 2 Br at 2.86 Å [SmS₄Br₂ octahedron, angles 82 to 98°]", "Er": "4 S (2 at 2.71 and 2 at 2.72 Å) and 2 Br at 2.79 Å [ErS₄Br₂ octahedron, angles 84 to 98°]", "S1": "2 Er at 2.71 Å and 2 Sm at 2.74 Å", "S2": "2 Er at 2.72 Å and 2 Sm at 2.80 Å", "Br1": "2 Er at 2.79 Å (94° apart)", "Br2": "2 Sm at 2.86 Å (91° apart)"}, "lowest_mixture_of_other_formulas": [{"formula": "SmEr3S6", "space_group": "P2_1/m", "share_of_atoms": 0.556, "formation_energy_eV_per_atom": -2.441, "structure_is_from": "the Materials Project"}, {"formula": "SmBr3", "space_group": "Cmcm", "share_of_atoms": 0.444, "formation_energy_eV_per_atom": -2.167, "structure_is_from": "the Materials Project"}], "energy_above_that_mixture_meV_per_atom": 37}, "structure": {"cell": {"a": 4.089, "b": 5.375, "c": 8.016}, "sites": [["Sm", "1a", 0, 0, 0], ["Er", "1d", 0.5, 0.5, 0.2882], ["S", "1b", 0, 0.5, 0.0658], ["S", "1c", 0.5, 0, 0.2383], ["Br", "1b", 0, 0.5, 0.5249], ["Br", "1c", 0.5, 0, 0.751]], "relaxed_in": "r²SCAN+rVV10", "before_relaxation": {"source": "a calculated one from the Open Quantum Materials Database", "space_group": "Pmm2", "cell": {"a": 4.113, "b": 5.374, "c": 9.207}, "sites": [["Sm", "1a", 0, 0, 0], ["Er", "1d", 0.5, 0.5, 0.2591], ["S", "1b", 0, 0.5, 0.0655], ["S", "1c", 0.5, 0, 0.2068], ["Br", "1b", 0, 0.5, 0.468], ["Br", "1c", 0.5, 0, 0.7799]]}}, "notes_on_the_results": {"notes": ["The crystal's relaxation moved far from the starting structure.", "Through its 4 S and 2 Br, Sm shares edges with 2 Sm and 4 Er, and corners with 2 Sm (Sm–S–Sm 158°). Through its 4 S and 2 Br, Er shares edges with 4 Sm and 2 Er, and corners with 2 Er (Er–S–Er 163°).", "The strongest bonds, judged by their lengths, form layers, and the shortest contact between those is Br–Br at 3.83 Å.", "The formation energy is relative to rhombohedral Sm, hcp Er (taken without spin, though weak 5d moments would lower that metal by about 20 meV per atom in r²SCAN with 4f frozen), orthorhombic S₈ and solid Br₂.", "No moments survive from a start with parallel spins.", "The band gap is direct, at Γ."]}, "run_times": {"relaxation_and_ground_state": ["The learned potential PET-OMat, first guess at the structure, which DFT may not use (6 atoms): 13 s on 4 vCPUs (Intel Xeon).", "Our DFT code, r²SCAN+rVV10 single point (6 atoms, 48 k-points, spin-polarised): 15 s on 4 vCPUs (Intel Xeon).", "Our DFT code, r²SCAN+rVV10 relaxation, 2 runs (6 atoms, 48 k-points): 12 s (2 steps) and 23 s (8 steps) on 4 vCPUs (Intel Xeon).", "Our DFT code, r²SCAN+rVV10 relaxation (6 atoms, 210 k-points, 2 steps): 5 s on 16 vCPUs (AMD EPYC).", "Our DFT code, r²SCAN+rVV10 single point with band energies, 2 runs (6 atoms, 48 k-points): 8 s (bands at 4 k-points) and 12 s (bands at 84 k-points) on 4 vCPUs (Intel Xeon).", "Together these used 6.9 vCPU-minutes."]}}